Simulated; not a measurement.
{"material": "amorphous Zn₅₀In₃₁W₁₉ oxide", "nominal_atomic_percent": {"In": 12.23, "O": 60.55, "W": 7.5, "Zn": 19.72}, "how_its_cells_were_made": "The learned potential PET-MAD-S 1.6 cooled 6 melts of about 98 atoms (starting temperature 2800 to 3300 K) at 62 to 74 K/ps, with its pressure corrected to DFT's, to 45% of their starting temperature, and then to 300 K in a few ps. VASP, in r²SCAN+rVV10 without spin, then relaxed each glass's atoms and volume at 0 K. Springs kept the hot anions from pairing. So fast a quench leaves more disorder than a real glass has, and the composition may really crystallise or unmix.", "cell": "Number 3 of 6. One cell's values scatter about the glass's.", "atoms_in_the_cell": {"In": 12, "O": 58, "W": 7, "Zn": 19}, "structure": {"method": "A learned potential's quench, last relaxed in r²SCAN+rVV10 by our DFT code.", "cubic_cell_side_angstrom": 10.846, "positions_angstrom": {"In": [[2.08, 1.71, 6.01], [7.56, 5.21, 4.08], [5.77, 0.9, 0.08], [8.17, 8.28, 3.97], [2.68, 5.18, 4.64], [2.19, 1.59, 9.21], [8.49, 7.18, 6.96], [9.45, 0.29, 2.26], [4.5, 2.96, 2.67], [3.16, 10.46, 2.77], [1.69, 6.9, 1.91], [3.55, 6.83, 9.61]], "O": [[2.64, 8.51, 2.81], [4.79, 8.52, 10.25], [3.54, 7.19, 5.1], [1.11, 6.41, 3.79], [7.14, 9.2, 2.31], [5.29, 5.54, 10.42], [10.26, 3.78, 6.16], [0.37, 5.16, 0.98], [9.07, 6.53, 4.97], [7.01, 10.16, 10.35], [3.03, 1.57, 2.23], [10.42, 3.82, 9.09], [6.54, 7.01, 4.33], [2.97, 6.06, 0.57], [1.73, 5.48, 9.0], [7.61, 1.01, 1.68], [5.37, 3.5, 8.27], [2.03, 0.27, 7.62], [4.99, 10.32, 1.36], [0.85, 10.52, 1.77], [4.93, 9.53, 7.09], [1.47, 5.43, 6.31], [1.62, 3.05, 7.61], [2.13, 10.71, 4.75], [3.48, 4.73, 2.8], [1.36, 3.18, 4.5], [2.75, 8.3, 8.33], [8.02, 8.94, 5.95], [6.83, 4.18, 5.86], [8.8, 0.83, 9.01], [2.9, 3.06, 10.46], [0.88, 8.1, 0.37], [7.0, 5.97, 7.75], [8.69, 5.83, 2.11], [5.59, 2.78, 0.74], [10.75, 9.76, 9.21], [9.55, 9.94, 0.47], [7.26, 7.66, 0.11], [5.1, 7.46, 1.92], [8.86, 3.31, 0.63], [4.29, 4.45, 5.83], [6.28, 4.44, 2.61], [6.82, 1.09, 6.8], [0.59, 8.55, 5.97], [4.5, 6.2, 7.78], [4.88, 9.89, 4.05], [8.42, 8.68, 8.54], [4.16, 1.64, 5.99], [8.83, 5.82, 10.12], [10.59, 1.99, 2.77], [8.79, 3.42, 3.89], [5.97, 1.85, 3.61], [4.45, 0.87, 9.29], [10.35, 1.18, 5.4], [0.54, 1.31, 10.61], [10.2, 6.12, 7.6], [2.44, 10.28, 10.37], [9.69, 9.65, 3.62]], "W": [[0.57, 4.72, 7.82], [8.72, 10.03, 9.65], [5.98, 8.61, 0.87], [9.41, 5.03, 0.72], [0.81, 9.85, 0.06], [5.53, 4.83, 7.06], [10.37, 2.81, 4.65]], "Zn": [[4.91, 7.91, 3.91], [1.2, 9.31, 7.67], [1.26, 1.8, 1.6], [3.96, 7.84, 6.82], [6.34, 2.25, 5.39], [3.98, 9.82, 8.9], [4.68, 3.74, 10.17], [5.17, 1.51, 7.67], [9.83, 2.23, 9.92], [6.94, 6.19, 9.69], [7.34, 2.87, 2.08], [6.26, 0.04, 2.98], [4.06, 10.56, 5.66], [1.86, 4.56, 10.77], [0.07, 6.59, 5.46], [6.76, 10.08, 6.61], [1.98, 8.27, 4.61], [0.13, 10.18, 4.93], [4.9, 5.55, 1.57]]}}, "density": {"method": "The volume that VASP's r²SCAN+rVV10 gave after the learned potential's quench.", "known_error": "It was 4% from the measured density (root mean square) in 45 oxide glasses and dense films.", "g_per_cm3": 6.29}, "thermal_conductivity": {"method": "Calculated by the harmonic theory of Allen and Feldman, in r²SCAN+rVV10 without spin, by our plane-wave PAW DFT code. That relaxed the cell's atoms again at its volume, to 0.003 eV/Å, and found its force constants by perturbation theory, at 500 eV and Γ. They were interpolated to 4×4×4 wavevectors, with the long-ranged forces of the Born charges. A mode's diffusivity sums its couplings to the others by the heat flux, and we gave that sum's delta function a Gaussian's standard deviation of 0.99 meV, which is four spacings of the lower half of the modes. The modes have Bose–Einstein statistics, and the structure is frozen at every temperature. Anharmonicity, the long free paths of sound waves, any electrons' heat and a film's interfaces are left out.", "known_error": "It usually reads low, and it failed its check on films. For about 55 bulk oxide glasses at room temperature, it gave a median 0.8 of the measured value, and 0.65 to 1.1 for eight in ten. About a quarter of those were measured as diffusivities, which we multiplied by our own heat capacities. For 19 oxide and nitride films the median was 0.8 too, but that range was 0.5 to 1.6, and it predicted the changes between one laboratory's films no better than assuming none. In–Zn and In–Ga–Zn oxides read 0.45 to 0.75, and no oxide of Hf or Zr could be checked. Other temperatures are nearly unchecked, and the cold values can be much lower still, as Si₃N₄'s was at 100 K.", "at_300_k_w_per_m_k": 0.647, "along_x_y_and_z_at_300_k_w_per_m_k": [0.613, 0.676, 0.653], "by_temperature_w_per_m_k": {"100 K": 0.394, "150 K": 0.498, "200 K": 0.567, "250 K": 0.614, "300 K": 0.647, "400 K": 0.689, "500 K": 0.711, "600 K": 0.725}}, "dielectric_response": {"method": "Perturbation theory in r²SCAN+rVV10 by our DFT code, on a shifted 2×2×2 mesh, with the ions' part from the harmonic modes at Γ. One soft mode can dominate that part in a cell.", "known_error": "These weren't themselves checked against measurements. In 356 oxide cells both constants were a median 2% above those of a method in VASP, whose static constant erred by about 25% against measured oxides. That one was 1.6 to 1.8 times too high for five of nine films with much La or Zr, and only 0.4 to 0.6 of the four highest measured constants, those of Nb₂O₅, SrTa₂O₆, LaLuO₃ and a bismuth borate.", "electronic_dielectric_constant": 4.15, "static_dielectric_constant": 15.2, "mean_born_charges_e": {"In": 3.38, "O": -2.07, "W": 5.56, "Zn": 2.15}}, "run_times": ["r²SCAN+rVV10 relaxation, perturbation theory with a field and Allen–Feldman sums in our DFT code (96 atoms): 690 s on 16 vCPUs (AMD EPYC)."]}